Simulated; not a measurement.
{"formula": "DyPd2In", "space_group": "Fm-3m", "property": "plasma frequency and Fermi velocity", "method": {"name": "r²SCAN", "program": "Our DFT code and BoltzTraP2 26.3.1", "known_error": "In our tests on 28 metals, its plasma frequencies missed the measured ones by 13% in the median and were mostly too high, most of all in the magnets Fe and FeSn, at 1.7 and 2.6 times the measured."}, "notes": ["BoltzTraP2 interpolated the bands from 104 irreducible k-points. The sums over the Fermi surface are at 300 K, without spin–orbit coupling. The plasma frequency is Drude's, unscreened. All electrons are taken to have one mean free path λ, which isn't calculated. Correlations that make electrons heavier are left out.", "The remaining notes are on the crystal's structure and ground state.", "Dy is calculated as trivalent, with its 4f electrons held in the core, so their moment and levels are left out. Its PAW file is pslibrary's, regenerated with an added f projector that was set by agreement with VASP."], "values": {"plasma_frequency_eV": 6.02, "rms_fermi_velocity_1e5_m_per_s": 7.38, "resistivity_times_mean_free_path_1e-16_ohm_m2": 10.3}, "structure": {"cell": {"a": 6.734}, "sites": [["Dy", "4a", 0, 0, 0], ["Pd", "8c", 0.25, 0.25, 0.25], ["In", "4b", 0.5, 0.5, 0.5]], "relaxed_in": "r²SCAN", "starting_structure": "a measured one from the Crystallography Open Database"}, "ground_state": {"method": "r²SCAN", "program": "our DFT code", "energy_above_hull_meV_per_atom": 0, "magnetic_order_without_4f_moments": "none"}, "notes_on_the_results": {"notes": ["On their own k-mesh, these sums have 0.49 states per eV and atom at the Fermi level."]}, "run_times": {"this_property": ["Our DFT code, r²SCAN single point with band energies, 3 runs (4 atoms, 8×8×8 k-mesh): from 8 s (bands at 45 k-points) to 15 s (bands at 320 k-points) on 4 vCPUs (AMD EPYC), summing to 32 s.", "BoltzTraP2, band interpolation and Boltzmann transport, 2 runs (4 atoms, 4 bands): 11 s (45 irreducible k-points) and 15 s (104 irreducible k-points) on 4 vCPUs (AMD EPYC).", "Together these used 3.9 vCPU-minutes."]}}